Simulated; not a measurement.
{"formula": "RbCrSnO4", "space_group": "Pm", "property": "Mössbauer parameters", "of": {"nucleus": "119Sn"}, "method": {"name": "r²SCAN", "program": "dft", "known_error": "In our tests its isomer shifts missed 27 measured ones by 0.12 mm/s on average, and its splittings were typically a quarter off, and too large for tin(II)."}, "notes": ["The parameters are for atoms at rest. Velocities are for the γ ray of 23.87 keV. They are calculated without the U, on the structure and in the magnetic order that r²SCAN+U gave. The splitting has the sign of eQVzz, for the excited level's tabulated quadrupole moment Q of −132 mb (Stone, IAEA, INDC(NDS)-0833, 2021).", "The hyperfine field rests on the calculated magnetic order, leaves out its orbital and dipolar parts, and isn't given as a value. At Sb in Pd₂MnSb it was 15% too large (Phys. Rev. C 13, OSTI 7362589).", "The isomer shift is against CaSnO₃ or SnO₂, from the density at the nucleus by a straight line that is fitted to the measured shifts of 27 sites. How well it ranks similar crystals hasn't been tested.", "Spin–orbit coupling is left out, which can move the gradients at and beside Sn. In our tests it moved some heavy elements' by next to nothing, and Bi's in Bi₂Se₃ by over half.", "The gradients are those of the magnetic state, whose order, uneven filling of the orbitals or slight distortion can give a site a gradient or an asymmetry that the structure's symmetry forbids.", "The remaining notes are on the crystal's structure and ground state.", "In our tests on oxides, the gap in r²SCAN with a U missed measured ones by 0.5 eV on average, and was about as often too wide as too narrow.", "r²SCAN+U can choose the wrong magnetic order, or give one to a crystal that really has none."], "values": {"sites": {"Sn": {"isomer_shift_mm_per_s": 0.34, "quadrupole_splitting_mm_per_s": -0.82, "Vzz_1e21_V_per_m2": 9.66, "asymmetry": 0.4, "Vzz_axis": "along c", "contact_hyperfine_field_T": null}}}, "structure": {"cell": {"a": 5.263, "b": 3.136, "c": 6.828, "beta": 104.09}, "sites": [["Rb", "1a", 0, 0, 0], ["Cr", "1a", 0.1417, 0, 0.507], ["Sn", "1b", 0.6367, 0.5, 0.4932], ["O", "1a", 0.5216, 0, 0.6562], ["O", "1a", 0.7659, 0, 0.3404], ["O", "1b", 0.0254, 0.5, 0.6542], ["O", "1b", 0.2458, 0.5, 0.3501]], "relaxed_in": "r²SCAN+U (U = 1 eV on Cr)", "starting_structure": "a calculated one, made by putting other elements into a structure from the Materials Project or the Crystallography Open Database and relaxing it with the learned potential PET-OMat"}, "ground_state": {"method": "r²SCAN+U", "program": "dft", "energy_above_hull_meV_per_atom": 4, "magnetic_order": "antiferromagnetic"}, "notes_on_the_results": {"notes": ["At Sn the calculation gives a contact hyperfine field of size 0.6 T.", "By Löwdin's projections, Sn's valence shell holds 0.87 s and 1.50 p electrons, of which the p orbital along the axis of Vzz holds 0.49 electrons, and the two across it 0.51 each on average. These counts move charge from anions to cations, so they compare only between sites with like neighbours, and to about 0.03 electron. In our tests an imbalance of under 0.2 electron followed the gradient poorly. In a few test crystals an s electron was worth about +3.6 mm/s of shift, and a p electron −0.4."]}, "run_times": {"this_property": ["r²SCAN single point (14 atoms, 48 k-points, spin-polarised): 11 s on 4 vCPUs (Intel Xeon).", "r²SCAN single point (14 atoms, 180 k-points, spin-polarised): 9 s on 16 vCPUs (AMD EPYC).", "r²SCAN single point with electric field gradients (14 atoms, 180 k-points, spin-polarised): 18 s on 16 vCPUs (Intel Xeon).", "r²SCAN single point (14 atoms, 180 k-points, spin-polarised): 32 s on 16 vCPUs (Intel Xeon).", "Together these used 16 vCPU-minutes."]}}